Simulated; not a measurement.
{"material": "amorphous La₀.₇Y₀.₃O₁.₂₉N₀.₁₄ on SiGe₃", "family": "amorphous insulators on silicon, germanium and other cubic channels", "design": {"channel": "SiGe3", "host": "La", "guest": "Y", "share": 0.3, "nitrogen": 0.1}, "what": "one periodic stack of amorphous La₀.₇Y₀.₃O₁.₂₉N₀.₁₄ and SiGe₃(001), with two interfaces", "formula": "La32Y14Ge64N8O73Si24", "method": "A stack is periodic, with two abrupt interfaces on SiGe₃(001), and has no native oxide, interlayer, hydrogen or fixed charge. The insulator has just enough extra anions to take the electrons of the faces' cut bonds. The channel is an unstrained, ordered cell of eight atoms, and not a random alloy. The insulator was melted and quenched between the faces by the learned potential PET-MAD, with every mass set to 25 u, under restraints that keep the channel whole, its back bonds free of anions, the anions apart and the film unpolarised. Then r²SCAN relaxed it for up to about eight steps at one k-point, with the channel's inner planes held, and lined up the two sides by the potentials at their atoms. The insulator's edges are medians over 6 cells of the glass alone, which PET-MAD quenched and r²SCAN relaxed. They are from PBE0 with 1/ε∞ of exact exchange, in one snapshot of PET-MAD's zero-point and 300 K vibrations. The channel's edges are HSE06's at r²SCAN's lattice, with the valence edge raised as spin–orbit coupling raises r²SCAN's. The code is our DFT code, but for the channel's lattice and spin–orbit shift and the glass's ε∞, which are VASP's.", "check_against_measurements": {"summary": "This method failed its check, against internal photoemission from one group on 12 channels and photoemission from seven groups on silicon. Between channels, a change in the insulator's conduction edge over the channel's valence edge was 0.68 eV off (root mean square), where 0.5 was allowed and predicting no change gives 0.70. A change of insulator was 0.69 eV off for electrons, against 0.64, and 0.87 for holes, against 0.92. Without silica, both were about twice as far off as predicting no change. Against internal photoemission, the conduction edges of insulators other than silica lay 0.5 eV too low on silicon, on average, and 0.5 eV too high on germanium. Barriers for holes were 0.7 eV too high on average, and Al₂O₃'s and HfO₂'s on silicon 0.9 to 2.3 eV too high. Nine of the alloy channels weren't compared, SiGe among them. The channel's gap, which the barrier for electrons subtracts, is unchecked, as are the density, the permittivity and the bonds.", "properties": {}}, "caveats": ["The potential feels no long-range field, and it sets where the ions near the interface end up, and so the interface's dipole. Melting eight pairs again in r²SCAN moved their mean barriers by up to 0.7 eV, and the standard errors leave that out.", "A stack has a gap if r²SCAN gives it over 0.3 eV at its one k-point. The others are averaged in, and the mean is unsound if they are the majority.", "By our own rule, a cell is partly crystallised if its cations' strongest Bragg peak is over half a perfect crystal's. Glassy ones have 0.15 to 0.4 of it, and some lie between.", "The hybrid's gaps of these glasses can miss those of real films by about 2 eV either way. Silica's is 9.9 eV against a measured 8.9 (Afanas'ev and Stesmans, 2000)."], "this_stack": {"electron_barrier_ev": 1.551, "hole_barrier_ev": 1.274, "r2scan_gap_at_one_k_point_ev": 1.161}, "mean_of_all_stacks": {"electron_barrier_ev": 1.809, "hole_barrier_ev": 1.017, "percent_with_a_gap": 50.0}, "partly_crystallised": false, "strongest_bragg_peak_of_the_cations": 0.302, "mean_atom_of_the_channel_faces": {"bonds_to_insulator_anions": 1.938, "bonds_to_insulator_cations": 0.0, "bonds_along_the_face": 0.0, "share_with_under_four_bonds": 0.062}, "largest_force_left_ev_angstrom": 1.515, "quench_ps": 14.1, "structure_from_learned_potential": {"lattice_angstrom": [[11.229, 0.0, 0.0], [0.0, 11.229, 0.0], [0.0, 0.0, 33.163]], "sites_fractional": [["Ge", 0.9778, 0.9686, 0.4204], ["Ge", 0.2701, 0.2735, 0.4231], ["Ge", 0.0196, 0.4988, 0.4176], ["Ge", 0.2128, 0.7299, 0.4183], ["Ge", 0.5194, 0.9934, 0.4176], ["Ge", 0.7152, 0.2206, 0.4285], ["Ge", 0.4772, 0.4928, 0.4331], ["Ge", 0.7708, 0.7566, 0.4229], ["Ge", 0.3741, 0.1196, 0.3815], ["Ge", 0.3747, 0.6231, 0.383], ["Ge", 0.8642, 0.1219, 0.3829], ["Ge", 0.8726, 0.614, 0.3803], ["Si", 0.1361, 0.3721, 0.3764], ["Si", 0.1168, 0.8729, 0.3758], ["Si", 0.6189, 0.3782, 0.3878], ["Si", 0.6427, 0.8712, 0.3775], ["Si", 0.2474, 0.9986, 0.339], ["Si", 0.254, 0.5014, 0.338], ["Si", 0.7518, 0.0008, 0.3373], ["Si", 0.7425, 0.4923, 0.3412], ["Ge", 0.9991, 0.2472, 0.3401], ["Ge", 0.9937, 0.744, 0.3372], ["Ge", 0.5014, 0.2532, 0.3411], ["Ge", 0.5027, 0.7505, 0.3402], ["Ge", 0.1264, 0.1236, 0.2963], ["Ge", 0.3736, 0.3764, 0.2963], ["Ge", 0.1264, 0.6236, 0.2963], ["Ge", 0.3736, 0.8764, 0.2963], ["Ge", 0.6264, 0.1236, 0.2963], ["Ge", 0.8736, 0.3764, 0.2963], ["Ge", 0.6264, 0.6236, 0.2963], ["Ge", 0.8736, 0.8764, 0.2963], ["Ge", 0.0014, 0.9986, 0.253], ["Ge", 0.2486, 0.2514, 0.253], ["Ge", 0.0014, 0.4986, 0.253], ["Ge", 0.2486, 0.7514, 0.253], ["Ge", 0.5014, 0.9986, 0.253], ["Ge", 0.7486, 0.2514, 0.253], ["Ge", 0.5014, 0.4986, 0.253], ["Ge", 0.7486, 0.7514, 0.253], ["Ge", 0.3736, 0.1236, 0.2107], ["Ge", 0.3736, 0.6236, 0.2107], ["Ge", 0.8736, 0.1236, 0.2107], ["Ge", 0.8736, 0.6236, 0.2107], ["Si", 0.1264, 0.3764, 0.2107], ["Si", 0.1264, 0.8764, 0.2107], ["Si", 0.6264, 0.3764, 0.2107], ["Si", 0.6264, 0.8764, 0.2107], ["Si", 0.2486, 0.9986, 0.1693], ["Si", 0.2486, 0.4986, 0.1693], ["Si", 0.7486, 0.9986, 0.1693], ["Si", 0.7486, 0.4986, 0.1693], ["Ge", 0.0014, 0.2514, 0.1693], ["Ge", 0.0014, 0.7514, 0.1693], ["Ge", 0.5014, 0.2514, 0.1693], ["Ge", 0.5014, 0.7514, 0.1693], ["Ge", 0.1264, 0.1236, 0.127], ["Ge", 0.3736, 0.3764, 0.127], ["Ge", 0.1264, 0.6236, 0.127], ["Ge", 0.3736, 0.8764, 0.127], ["Ge", 0.6264, 0.1236, 0.127], ["Ge", 0.8736, 0.3764, 0.127], ["Ge", 0.6264, 0.6236, 0.127], ["Ge", 0.8736, 0.8764, 0.127], ["Ge", 0.0001, 0.0007, 0.0813], ["Ge", 0.2482, 0.2534, 0.0817], ["Ge", 0.9999, 0.5019, 0.0832], ["Ge", 0.2494, 0.751, 0.0847], ["Ge", 0.5008, 0.0037, 0.0833], ["Ge", 0.7509, 0.2504, 0.0847], ["Ge", 0.5016, 0.4987, 0.0829], ["Ge", 0.7487, 0.7553, 0.0816], ["Ge", 0.3772, 0.1285, 0.0394], ["Ge", 0.3793, 0.633, 0.0418], ["Ge", 0.8769, 0.1362, 0.0391], ["Ge", 0.8695, 0.621, 0.0395], ["Si", 0.1302, 0.3884, 0.0397], ["Si", 0.1302, 0.8734, 0.0419], ["Si", 0.6241, 0.367, 0.0429], ["Si", 0.6367, 0.8962, 0.0406], ["Si", 0.266, 0.9809, 0.0011], ["Si", 0.2428, 0.5283, 0.9992], ["Si", 0.7415, 0.0369, 0.9949], ["Si", 0.7548, 0.4765, 0.0015], ["Ge", 0.9807, 0.2906, 0.996], ["Ge", 0.0239, 0.7267, 0.9995], ["Ge", 0.515, 0.2465, 0.9939], ["Ge", 0.4868, 0.7908, 0.0034], ["O", 0.4812, 0.5005, 0.6155], ["O", 0.3021, 0.8724, 0.6331], ["O", 0.6326, 0.1316, 0.9801], ["O", 0.0742, 0.2656, 0.5424], ["O", 0.2284, 0.8797, 0.8896], ["O", 0.4203, 0.6887, 0.8834], ["La", 0.2638, 0.245, 0.9405], ["Y", 0.5774, 0.6432, 0.8452], ["O", 0.4532, 0.3727, 0.7405], ["La", 0.9534, 0.2177, 0.5989], ["La", 0.4347, 0.8952, 0.9122], ["O", 0.0654, 0.6388, 0.7345], ["La", 0.6541, 0.6022, 0.6396], ["O", 0.7027, 0.6992, 0.4648], ["O", 0.2834, 0.1332, 0.5925], ["O", 0.2322, 0.3178, 0.6841], ["La", 0.5538, 0.7711, 0.5069], ["O", 0.5471, 0.7415, 0.9556], ["O", 0.2223, 0.7891, 0.4678], ["O", 0.5862, 0.4796, 0.8845], ["La", 0.8324, 0.3875, 0.6889], ["O", 0.6802, 0.5269, 0.9633], ["O", 0.378, 0.1191, 0.9039], ["La", 0.1039, 0.8362, 0.7433], ["O", 0.3671, 0.7465, 0.5479], ["O", 0.602, 0.1103, 0.4442], ["N", 0.4726, 0.1836, 0.6705], ["O", 0.0904, 0.1022, 0.8814], ["O", 0.809, 0.2914, 0.8848], ["La", 0.5649, 0.4708, 0.5516], ["O", 0.6329, 0.9312, 0.8897], ["Y", 0.5722, 0.2096, 0.7334], ["O", 0.8598, 0.3947, 0.9795], ["O", 0.3649, 0.382, 0.4474], ["O", 0.1776, 0.9363, 0.5377], ["La", 0.3311, 0.655, 0.6132], ["O", 0.2022, 0.0414, 0.7235], ["Y", 0.3474, 0.9942, 0.7664], ["O", 0.5851, 0.2501, 0.8002], ["O", 0.7681, 0.122, 0.568], ["O", 0.7517, 0.4853, 0.5842], ["La", 0.7082, 0.121, 0.9047], ["O", 0.9772, 0.4156, 0.459], ["La", 0.53, 0.9288, 0.6768], ["La", 0.9458, 0.5694, 0.5919], ["O", 0.537, 0.9968, 0.6009], ["O", 0.0456, 0.2687, 0.9488], ["O", 0.8455, 0.5792, 0.7804], ["La", 0.3005, 0.2595, 0.5411], ["O", 0.0403, 0.0188, 0.4664], ["Y", 0.6231, 0.1205, 0.5173], ["N", 0.9662, 0.4932, 0.8737], ["La", 0.9894, 0.2314, 0.4847], ["O", 0.4537, 0.9015, 0.4539], ["La", 0.966, 0.0137, 0.8233], ["La", 0.8209, 0.7161, 0.7265], ["O", 0.2083, 0.2129, 0.468], ["La", 0.2626, 0.129, 0.6606], ["Y", 0.0157, 0.2934, 0.8784], ["La", 0.1473, 0.245, 0.7545], ["O", 0.4177, 0.9372, 0.8319], ["O", 0.2208, 0.4113, 0.7813], ["La", 0.0753, 0.865, 0.6288], ["O", 0.1322, 0.6591, 0.8344], ["La", 0.0184, 0.8277, 0.5157], ["O", 0.8126, 0.2172, 0.651], ["Y", 0.2807, 0.7804, 0.8311], ["O", 0.1733, 0.9411, 0.8073], ["La", 0.6199, 0.19, 0.6191], ["Y", 0.7851, 0.8234, 0.92], ["Y", 0.0625, 0.9406, 0.9196], ["Y", 0.2652, 0.0661, 0.8532], ["La", 0.6255, 0.9624, 0.8095], ["N", 0.8151, 0.0, 0.9531], ["O", 0.9951, 0.2492, 0.8119], ["O", 0.2008, 0.3681, 0.8888], ["Y", 0.3592, 0.9572, 0.5745], ["O", 0.6264, 0.7227, 0.5755], ["O", 0.8907, 0.85, 0.4433], ["N", 0.3712, 0.8878, 0.9836], ["O", 0.7648, 0.2332, 0.4788], ["Y", 0.8652, 0.7262, 0.8288], ["O", 0.4649, 0.5711, 0.8], ["La", 0.7299, 0.9039, 0.5863], ["N", 0.9151, 0.8602, 0.776], ["O", 0.7193, 0.9853, 0.6571], ["Y", 0.4281, 0.389, 0.6759], ["O", 0.0721, 0.6417, 0.5346], ["O", 0.0279, 0.0727, 0.6416], ["O", 0.7504, 0.6625, 0.8821], ["O", 0.3185, 0.4807, 0.9601], ["O", 0.1853, 0.0445, 0.9666], ["O", 0.9318, 0.8177, 0.5803], ["O", 0.1262, 0.6508, 0.6267], ["O", 0.3203, 0.7919, 0.7626], ["Y", 0.4947, 0.5609, 0.9343], ["O", 0.6787, 0.7675, 0.8079], ["La", 0.4442, 0.6423, 0.7361], ["O", 0.4877, 0.5586, 0.4815], ["La", 0.2678, 0.9951, 0.4769], ["N", 0.9181, 0.8783, 0.8744], ["O", 0.7702, 0.0975, 0.8336], ["O", 0.3049, 0.1689, 0.7984], ["O", 0.631, 0.4195, 0.6797], ["O", 0.7723, 0.2197, 0.7378], ["La", 0.1312, 0.5716, 0.8982], ["La", 0.8685, 0.055, 0.6924], ["La", 0.0428, 0.51, 0.791], ["O", 0.3292, 0.4641, 0.5504], ["O", 0.5395, 0.2714, 0.5535], ["O", 0.1251, 0.6054, 0.4377], ["O", 0.9921, 0.4036, 0.6307], ["O", 0.3292, 0.5698, 0.681], ["N", 0.5982, 0.7336, 0.6957], ["N", 0.5337, 0.0113, 0.744], ["La", 0.7803, 0.2883, 0.806], ["O", 0.9665, 0.8617, 0.6868], ["O", 0.9788, 0.7718, 0.9508], ["Y", 0.7845, 0.478, 0.9043], ["O", 0.1361, 0.6149, 0.9807], ["La", 0.2524, 0.5978, 0.5077], ["La", 0.122, 0.5048, 0.6828], ["La", 0.4092, 0.3677, 0.808], ["O", 0.8518, 0.5968, 0.6658], ["O", 0.6659, 0.9338, 0.5209], ["O", 0.0064, 0.3836, 0.7297], ["O", 0.4098, 0.073, 0.519]]}, "structure_after_r2scan": {"lattice_angstrom": [[11.229, 0.0, 0.0], [0.0, 11.229, 0.0], [0.0, 0.0, 33.163]], "sites_fractional": [["Ge", 0.9748, 0.9678, 0.4202], ["Ge", 0.2664, 0.272, 0.4226], ["Ge", 0.016, 0.4977, 0.4165], ["Ge", 0.2088, 0.7291, 0.4176], ["Ge", 0.5142, 0.994, 0.4175], ["Ge", 0.7116, 0.2166, 0.4293], ["Ge", 0.4744, 0.4883, 0.4313], ["Ge", 0.7684, 0.7573, 0.4228], ["Ge", 0.3714, 0.1196, 0.3814], ["Ge", 0.3729, 0.6242, 0.3834], ["Ge", 0.8616, 0.1205, 0.3834], ["Ge", 0.87, 0.6149, 0.3803], ["Si", 0.1336, 0.3724, 0.3761], ["Si", 0.1153, 0.8736, 0.3758], ["Si", 0.6191, 0.3751, 0.3882], ["Si", 0.6395, 0.8727, 0.3781], ["Si", 0.2466, 0.9984, 0.3384], ["Si", 0.2535, 0.5013, 0.3377], ["Si", 0.7503, 0.9995, 0.337], ["Si", 0.7423, 0.4919, 0.3407], ["Ge", 0.9981, 0.2458, 0.3397], ["Ge", 0.9926, 0.7433, 0.337], ["Ge", 0.5006, 0.2521, 0.3409], ["Ge", 0.502, 0.7501, 0.34], ["Ge", 0.1264, 0.1236, 0.2963], ["Ge", 0.3736, 0.3764, 0.2963], ["Ge", 0.1264, 0.6236, 0.2963], ["Ge", 0.3736, 0.8764, 0.2963], ["Ge", 0.6264, 0.1236, 0.2963], ["Ge", 0.8736, 0.3764, 0.2963], ["Ge", 0.6264, 0.6236, 0.2963], ["Ge", 0.8736, 0.8764, 0.2963], ["Ge", 0.0014, 0.9986, 0.253], ["Ge", 0.2486, 0.2514, 0.253], ["Ge", 0.0014, 0.4986, 0.253], ["Ge", 0.2486, 0.7514, 0.253], ["Ge", 0.5014, 0.9986, 0.253], ["Ge", 0.7486, 0.2514, 0.253], ["Ge", 0.5014, 0.4986, 0.253], ["Ge", 0.7486, 0.7514, 0.253], ["Ge", 0.3736, 0.1236, 0.2107], ["Ge", 0.3736, 0.6236, 0.2107], ["Ge", 0.8736, 0.1236, 0.2107], ["Ge", 0.8736, 0.6236, 0.2107], ["Si", 0.1264, 0.3764, 0.2107], ["Si", 0.1264, 0.8764, 0.2107], ["Si", 0.6264, 0.3764, 0.2107], ["Si", 0.6264, 0.8764, 0.2107], ["Si", 0.2486, 0.9986, 0.1693], ["Si", 0.2486, 0.4986, 0.1693], ["Si", 0.7486, 0.9986, 0.1693], ["Si", 0.7486, 0.4986, 0.1693], ["Ge", 0.0014, 0.2514, 0.1693], ["Ge", 0.0014, 0.7514, 0.1693], ["Ge", 0.5014, 0.2514, 0.1693], ["Ge", 0.5014, 0.7514, 0.1693], ["Ge", 0.1264, 0.1236, 0.127], ["Ge", 0.3736, 0.3764, 0.127], ["Ge", 0.1264, 0.6236, 0.127], ["Ge", 0.3736, 0.8764, 0.127], ["Ge", 0.6264, 0.1236, 0.127], ["Ge", 0.8736, 0.3764, 0.127], ["Ge", 0.6264, 0.6236, 0.127], ["Ge", 0.8736, 0.8764, 0.127], ["Ge", 0.9997, 0.0007, 0.0816], ["Ge", 0.2476, 0.2535, 0.0823], ["Ge", 0.9994, 0.5024, 0.0835], ["Ge", 0.2499, 0.7504, 0.0847], ["Ge", 0.4998, 0.0039, 0.0836], ["Ge", 0.753, 0.2488, 0.0848], ["Ge", 0.5015, 0.4986, 0.0834], ["Ge", 0.7484, 0.7556, 0.0821], ["Ge", 0.3749, 0.1288, 0.0399], ["Ge", 0.3799, 0.631, 0.0412], ["Ge", 0.8756, 0.1324, 0.0378], ["Ge", 0.8689, 0.6215, 0.0396], ["Si", 0.1304, 0.3891, 0.0401], ["Si", 0.131, 0.875, 0.0422], ["Si", 0.6245, 0.3666, 0.0443], ["Si", 0.6369, 0.8967, 0.041], ["Si", 0.2676, 0.9793, 0.001], ["Si", 0.2394, 0.5297, 0.999], ["Si", 0.7328, 0.0402, 0.9942], ["Si", 0.7562, 0.4739, 0.0027], ["Ge", 0.9833, 0.2899, 0.9969], ["Ge", 0.0231, 0.7295, 0.0008], ["Ge", 0.511, 0.252, 0.9955], ["Ge", 0.4881, 0.7912, 0.0045], ["O", 0.4758, 0.4854, 0.6171], ["O", 0.2872, 0.8599, 0.6304], ["O", 0.6246, 0.1355, 0.9817], ["O", 0.0683, 0.2593, 0.5428], ["O", 0.2365, 0.8742, 0.8867], ["O", 0.4243, 0.6871, 0.8866], ["La", 0.2674, 0.2386, 0.9384], ["Y", 0.5724, 0.6366, 0.8471], ["O", 0.454, 0.4003, 0.7388], ["La", 0.9479, 0.1998, 0.5988], ["La", 0.4356, 0.8898, 0.913], ["O", 0.0564, 0.6304, 0.7348], ["La", 0.6504, 0.5885, 0.6391], ["O", 0.7021, 0.6993, 0.4649], ["O", 0.2879, 0.1294, 0.5952], ["O", 0.2321, 0.3047, 0.6827], ["La", 0.5459, 0.7646, 0.5057], ["O", 0.5511, 0.7409, 0.9572], ["O", 0.2156, 0.7864, 0.4674], ["O", 0.5835, 0.477, 0.8863], ["La", 0.8314, 0.3691, 0.6875], ["O", 0.6818, 0.5236, 0.9642], ["O", 0.3863, 0.1118, 0.9019], ["La", 0.0954, 0.8297, 0.7459], ["O", 0.3596, 0.7388, 0.5452], ["O", 0.596, 0.1098, 0.4449], ["N", 0.466, 0.1233, 0.6864], ["O", 0.0948, 0.0958, 0.8813], ["O", 0.8055, 0.287, 0.8856], ["La", 0.5617, 0.4605, 0.5514], ["O", 0.6303, 0.9267, 0.8849], ["Y", 0.5787, 0.2328, 0.7339], ["O", 0.8614, 0.3922, 0.9806], ["O", 0.3621, 0.3799, 0.4464], ["O", 0.1713, 0.9343, 0.537], ["La", 0.3234, 0.6379, 0.6092], ["O", 0.1836, 0.0337, 0.7243], ["Y", 0.3395, 0.9954, 0.7632], ["O", 0.5805, 0.2733, 0.799], ["O", 0.7535, 0.1137, 0.5704], ["O", 0.7468, 0.4743, 0.5833], ["La", 0.6859, 0.1236, 0.9035], ["O", 0.9729, 0.4147, 0.458], ["La", 0.5231, 0.9058, 0.6725], ["La", 0.9455, 0.5514, 0.5897], ["O", 0.5282, 0.9852, 0.6015], ["O", 0.0494, 0.2686, 0.9496], ["O", 0.8369, 0.5672, 0.7828], ["La", 0.2947, 0.2537, 0.5429], ["O", 0.0358, 0.019, 0.4662], ["Y", 0.6139, 0.1146, 0.5186], ["N", 0.9663, 0.4886, 0.8745], ["La", 0.9849, 0.2309, 0.4842], ["O", 0.4482, 0.9, 0.4534], ["La", 0.9609, 0.008, 0.8242], ["La", 0.815, 0.7023, 0.7276], ["O", 0.2049, 0.2127, 0.4677], ["La", 0.2396, 0.1112, 0.6616], ["Y", 0.0135, 0.286, 0.8805], ["La", 0.1339, 0.2343, 0.7565], ["O", 0.4192, 0.9339, 0.8258], ["O", 0.2145, 0.4056, 0.7773], ["La", 0.0653, 0.8435, 0.6295], ["O", 0.1411, 0.6497, 0.833], ["La", 0.018, 0.8172, 0.5148], ["O", 0.8091, 0.1962, 0.6508], ["Y", 0.2934, 0.7662, 0.8281], ["O", 0.1723, 0.9391, 0.8059], ["La", 0.6165, 0.1742, 0.6227], ["Y", 0.7851, 0.8262, 0.9196], ["Y", 0.0729, 0.9308, 0.9179], ["Y", 0.2677, 0.0587, 0.8516], ["La", 0.6269, 0.952, 0.8093], ["N", 0.795, 0.0048, 0.9505], ["O", 0.993, 0.2462, 0.8136], ["O", 0.2032, 0.3582, 0.8858], ["Y", 0.3504, 0.9488, 0.574], ["O", 0.6145, 0.7107, 0.5767], ["O", 0.891, 0.8473, 0.4428], ["N", 0.3731, 0.8867, 0.9839], ["O", 0.7606, 0.2287, 0.4797], ["Y", 0.8599, 0.7183, 0.8304], ["O", 0.4281, 0.5915, 0.806], ["La", 0.7243, 0.8916, 0.5851], ["N", 0.904, 0.8558, 0.7775], ["O", 0.7158, 0.963, 0.6555], ["Y", 0.4137, 0.3855, 0.6752], ["O", 0.0725, 0.6301, 0.5332], ["O", 0.0279, 0.057, 0.642], ["O", 0.7474, 0.6602, 0.883], ["O", 0.3111, 0.4816, 0.9591], ["O", 0.1907, 0.039, 0.9646], ["O", 0.9246, 0.8026, 0.5784], ["O", 0.1172, 0.6324, 0.6258], ["O", 0.3165, 0.7944, 0.7581], ["Y", 0.4948, 0.5613, 0.9371], ["O", 0.6709, 0.7584, 0.8077], ["La", 0.4338, 0.6324, 0.7366], ["O", 0.4885, 0.5509, 0.4801], ["La", 0.2622, 0.9938, 0.4764], ["N", 0.9218, 0.8696, 0.874], ["O", 0.7595, 0.0942, 0.8331], ["O", 0.3041, 0.1683, 0.7968], ["O", 0.6187, 0.3574, 0.6756], ["O", 0.774, 0.2129, 0.7394], ["La", 0.1358, 0.5629, 0.8969], ["La", 0.8613, 0.0355, 0.6935], ["La", 0.0379, 0.505, 0.7923], ["O", 0.3244, 0.4618, 0.5508], ["O", 0.5327, 0.2623, 0.5563], ["O", 0.1225, 0.6037, 0.4363], ["O", 0.9856, 0.3854, 0.6302], ["O", 0.3216, 0.5591, 0.6794], ["N", 0.5953, 0.7129, 0.6961], ["N", 0.5209, 0.0321, 0.7322], ["La", 0.7819, 0.2886, 0.808], ["O", 0.9585, 0.847, 0.6879], ["O", 0.9745, 0.7805, 0.9533], ["Y", 0.7827, 0.4749, 0.9054], ["O", 0.1339, 0.6187, 0.9812], ["La", 0.252, 0.5899, 0.5046], ["La", 0.1148, 0.4956, 0.6839], ["La", 0.3946, 0.3719, 0.8075], ["O", 0.8429, 0.5774, 0.6667], ["O", 0.6537, 0.9275, 0.521], ["O", 0.9995, 0.3729, 0.7296], ["O", 0.4023, 0.0691, 0.5195]]}, "definitions": "The barrier for holes is the channel's valence edge less the insulator's, and that for electrons is the insulator's conduction edge less the channel's. By our own rule, the glass's valence edge passes over one filled level for every 20 anions, which in oxides usually puts it 0.2 to 0.7 eV under the highest, and with nitrogen can put it further. Its conduction edge passes over up to as many empty levels that are spread over fewer than ten atoms.", "run_times": ["r²SCAN and HSE06 on the channel's crystal in our DFT code (8 atoms): 227 s on 16 vCPUs (AMD EPYC).", "melt, quench and vibrations of the glass with PET-MAD, 6 runs (97 atoms): 717 to 2,381 s each on 4 vCPUs (AMD EPYC, Intel Xeon).", "r²SCAN relaxation of the glass in our DFT code, 6 runs (97 atoms): 294 to 892 s each on 16 vCPUs (AMD EPYC, Intel Xeon).", "levels of the glass in our DFT code, once with HSE06 and twice with dielectric-dependent PBE0, 6 runs (97 atoms): 298 to 905 s each on 16 vCPUs (AMD EPYC, Intel Xeon).", "melt and quench of the insulator on the channel with PET-MAD, 10 runs (215 atoms): 1,024 to 1,356 s each on 16 vCPUs (AMD EPYC).", "r²SCAN relaxation of the stack in our DFT code, 10 runs (215 atoms): 287 to 851 s each on 16 vCPUs (AMD EPYC, Intel Xeon)."]}